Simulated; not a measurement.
{"formula": "Cs3PdCl5", "space_group": "P4/mbm", "property": "band gap", "method": {"name": "HSE06, without phonons or spin–orbit coupling, but for the values that name the coupling", "program": "dft", "known_error": "We have no test on such crystals, and in our tests on nine compounds of Pd, Pt or Ir without moments, none an oxide, fluoride or chloride, HSE06 missed the measured gap by 0.3 eV on average, either way."}, "notes": ["If this gap lies between the filled and the empty d levels of Pd, excitations within that shell can absorb light far below it."], "values": {"band_gap_eV": 3.47, "gap_type": "indirect", "valence_top_at": "M", "conduction_bottom_at": "R", "least_direct_gap_eV": 3.51, "least_direct_gap_at": "Z", "band_gap_with_spin_orbit_eV": 3.41}, "structure": {"cell": {"a": 8.893, "c": 7.716}, "sites": [["Cs", "2a", 0, 0, 0], ["Cs", "4h", 0.1654, 0.6654, 0.5], ["Pd", "2d", 0, 0.5, 0], ["Cl", "2b", 0, 0, 0.5], ["Cl", "8k", 0.3671, 0.8671, 0.2065]], "relaxed_in": "r²SCAN+rVV10", "starting_structure": "a calculated one from the Alexandria database"}, "ground_state": {"method": "r²SCAN+rVV10", "program": "dft", "energy_above_hull_meV_per_atom": 12, "band_gap_eV": 2.19, "magnetic_order": "none"}, "notes_on_the_results": {"notes": ["The gap with spin–orbit coupling is HSE06's, less the 0.06 eV that the coupling takes from the gap in r²SCAN on this structure."]}, "run_times": {"this_property": ["HSE06 single point with band energies (18 atoms, 3×3×3 k-mesh, bands at 6 k-points): 33 s on 16 vCPUs (Intel Xeon).", "r²SCAN single point, 2 runs (18 atoms): 9 s (3×3×3 k-mesh) and 15 s (72 k-points) on 4 vCPUs (AMD EPYC).", "r²SCAN single point with band energies, 2 runs (18 atoms, 3×3×3 k-mesh, bands at 29 k-points): 10 to 18 s each on 16 vCPUs (Intel Xeon).", "r²SCAN single point with band energies (18 atoms, 3×3×3 k-mesh, bands at 12 k-points): 15 s on 4 vCPUs (AMD EPYC).", "r²SCAN+SOC single point with band energies (18 atoms, 3×3×3 k-mesh, with a search for the band edges over many further k-points): 14 s on 16 vCPUs (AMD EPYC).", "Together these used 23 vCPU-minutes.", "Of these, the runs added for a study of the band edges with spin–orbit coupling (methods run: r²SCAN, r²SCAN+SOC) used 14 vCPU-minutes.", "A calculation may also rest on runs that weren't added for it."]}}